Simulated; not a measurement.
{"formula": "Co3Te4", "space_group": "C2/m", "property": "magnetic moments under pressure", "method": {"name": "r²SCAN, from cells of slightly less and more volume with the shape and atoms relaxed, at 0 K", "program": "dft", "known_error": "In our tests of r²SCAN on three strongly magnetic metals, the net moment's fall with pressure was within 12% of the measured one in two of them, but three times too small in YFe₂, and in 29 crystals whose d ln m/d ln V was 1 or more, another meta-GGA found no magnetic order in half, and typically differed by a factor of two in the rest."}, "notes": ["The values leave out spin–orbit coupling.", "The remaining notes are on the crystal's structure and ground state.", "r²SCAN can give a metal moments that are too large, or that the real one lacks, and can choose the wrong order.", "r²SCAN puts the magnetic metals Cr, Fe and Co too low in energy beside many of their compounds, so this crystal's energy above the hull may be too high."], "values": {"log_moment_slope_with_log_volume": 2.32, "hydrostatic_bulk_modulus_GPa": 66.2}, "structure": {"cell": {"a": 12.755, "b": 3.915, "c": 6.692, "beta": 121.33}, "sites": [["Co", "2a", 0, 0, 0], ["Co", "4i", 0.251, 0, 0.2586], ["Te", "4i", 0.133, 0, 0.4697], ["Te", "4i", 0.3687, 0, 0.0363]], "relaxed_in": "r²SCAN", "starting_structure": "a calculated one from the Alexandria database"}, "ground_state": {"method": "r²SCAN", "program": "dft", "energy_above_hull_meV_per_atom": 52, "magnetic_order": "antiferromagnetic"}, "notes_on_the_results": {"notes": ["With 2% less and more volume (steps of 0.02 in ln V), and the shape and atoms relaxed, in the same magnetic order, the pressure changes by +1.39 and −1.26 GPa, which is a bulk modulus of 66.2 GPa. Each 1% of volume changes a by 0.48%, b by 0.22% and c by 0.28%, and the angles too.", "The integral of the spin density's size, which is 0.50 μB per atom, changes by −4.65% when squeezed and by +4.63% when stretched, so d ln m/d ln V is 2.32."]}, "run_times": {"this_property": ["r²SCAN relaxation in a fixed cell, 7 runs (14 atoms, 324 k-points, spin-polarised): from 35 s (3 steps) to 78 s (4 steps) on 16 vCPUs (AMD EPYC), summing to 5.9 min."]}}